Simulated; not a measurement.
{"formula": "Pd3In2S2", "space_group": "R-3m", "property": "plasma frequency and Fermi velocity", "method": {"name": "r²SCAN", "program": "The DFT code and BoltzTraP2 26.3.1", "known_error": "In our tests on 28 metals, its plasma frequencies missed the measured ones by 13% in the median and were mostly too high, most of all in the magnets Fe and FeSn, at 1.7 and 2.6 times the measured."}, "notes": ["BoltzTraP2 interpolated the bands from 9224 irreducible k-points. The sums over the Fermi surface are at 300 K, without spin–orbit coupling. The plasma frequency is Drude's, unscreened. All electrons are taken to have one mean free path λ, which isn't calculated. Correlations that make electrons heavier are left out."], "values": {"plasma_frequency_eV": 2.51, "rms_fermi_velocity_1e5_m_per_s": 3.31, "resistivity_times_mean_free_path_1e-16_ohm_m2": 31.2, "lowest_plasma_frequency_eV": 2.11, "highest_plasma_frequency_eV": 2.7, "resistivity_times_mean_free_path_along_best_axis_1e-16_ohm_m2": 27.7, "resistivity_times_mean_free_path_along_worst_axis_1e-16_ohm_m2": 42.0}, "structure": {"cell": {"a": 5.803, "c": 13.659}, "sites": [["Pd", "9d", 0.5, 0, 0.5], ["In", "3a", 0, 0, 0], ["In", "3b", 0, 0, 0.5], ["S", "6c", 0, 0, 0.2857]], "relaxed_in": "r²SCAN", "starting_structure": "a calculated one from the Alexandria database"}, "ground_state": {"method": "r²SCAN", "program": "dft", "energy_above_hull_meV_per_atom": 66, "magnetic_order": "none"}, "notes_on_the_results": {"notes": ["The plasma frequency is 2.70 eV in the ab plane and 2.11 along c, with a root mean square of 2.51. On their own k-mesh, these sums have 0.42 states per eV and atom at the Fermi level.", "The resistivity times λ is 27.7 × 10⁻¹⁶ Ω m² in the ab plane and 42.0 along c, with a harmonic mean of 31.2."]}, "run_times": {"this_property": ["r²SCAN single point with band energies, 2 runs (7 atoms, 7×7×7 k-mesh): 10 s (bands at 65 k-points) and 19 s (bands at 189 k-points) on 4 vCPUs (AMD EPYC).", "r²SCAN single point with band energies, 15 runs (7 atoms, 7×7×7 k-mesh): from 6 s (bands at 320 k-points) to 21 s (bands at 1,537 k-points) on 16 vCPUs (AMD EPYC), summing to 3.8 min.", "BoltzTraP2, band interpolation and Boltzmann transport, 4 runs (7 atoms, 5 bands): from 4 s (417 irreducible k-points) to 12 s (1,156 irreducible k-points) on 4 vCPUs (AMD EPYC), summing to 26 s.", "BoltzTraP2, band interpolation and Boltzmann transport, 2 runs (7 atoms, 5 bands): 45 s (3,281 irreducible k-points) and 6.0 min (9,224 irreducible k-points) on 32 vCPUs (AMD EPYC).", "Together these used 4.7 vCPU-hours."]}}